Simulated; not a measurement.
{"conductor": "Al3Sc (L12)", "fault": "Sc-rich antiphase boundary on (1 0 1), with the vector 1/2[1 -1 0]", "series": ["Planar faults in Al3Sc (L12)"], "method_of_the_energies": "Plane-wave PAW DFT in our DFT code, at 0 K, without vibrations or spin–orbit coupling. The periodic cell has 52 atoms, and two faults about 19 Å apart, which an inversion makes alike. r²SCAN relaxed its atoms (to 0.015 eV/Å, on a coarser mesh, and without the program's test for saddles) and its third vector. The energies are single points on a mesh of 512 k-points in the whole zone, in 2 layers along the normal, with a Gaussian smearing of 0.15 eV extrapolated to none, and with the search for lower electronic states on. Those in PBEsol and RPBE are on r²SCAN's structures, scaled evenly to each method's own bulk volume. The plane waves fade out smoothly around 450 eV in r²SCAN, 450 eV in PBEsol and 450 eV in RPBE. The fault's energy is the excess over the perfect crystal, on the same k-points in the plane, so that much of their error cancels. This fault is off the crystal's composition, so its energy depends on the chemical potential of Al. It's given at that of elemental Al, the highest possible, at which the compound needn't be stable. It falls by 1.36 J/m² for each eV by which that potential is lower.", "method_of_the_resistance": "Landauer transmission at zero bias between two semi-infinite perfect crystals, from plane-wave PAW DFT in our DFT code, in r²SCAN, PBEsol and LAK (the meta-GGA of Lebeda, Aschebrock and Kümmel), all on one structure. The junction's potential comes from a slab of 68 atoms, with about 15 Å or more of each crystal, k-points that span 38 Å or more, a Gaussian smearing of 0.1 eV and no search for lower electronic states. The program then solved that slab again with Fermi–Dirac occupations at 300 K, on k-points that it chose for an error of 2% in the resistance (192 inequivalent ones in r²SCAN, where the table of runs counts the first run's). Each crystal's potential comes from a bulk run of its own. The plane waves fade out smoothly around 330 eV in r²SCAN, 300 eV in PBEsol and 570 eV in LAK. The conductance per area, G, is averaged over the electrons' energies at 300 K, with the atoms at rest, and is summed over 966 inequivalent k-points in r²SCAN, which the program refined. With G₁ and G₂ the perfect crystals' ballistic conductances, the specific resistance is 1/G − (1/G₁ + 1/G₂)/2, a formula that takes the arriving electrons' directions to be randomised. 1 fΩ m² is 10⁻¹⁵ Ω m². The junction is one fault of the periodic cell, cut midway to the next on each side, and not relaxed again.", "structure_found_by": "The crystal above a plane was moved by the vector, which has a part along the normal, so that atomic layers are missing or doubled there. The plane's place was chosen to leave it Sc-rich. r²SCAN relaxed that from a shaken start, in its smallest repeat. So it's the sharp fault, with no search for a wider or rebuilt one.", "tests": "For four faults in Cu, Ru and NiAl, a cell about 1.5 times as long, on finer meshes, changed the energy by under 1% and the resistance by under 3%. On 15 ordered grain boundaries in 11 conductors, 25 Å of each crystal in the slab changed the resistance by at most 0.5%. As a second code, SIESTA with TBtrans repeated 21 of our smaller general boundaries and faults in PBEsol, on the same structures and by the same formula. Of those, 9 had guests, and all were drawn at random. Our DFT code's whole resistance differed from SIESTA's by a median 0.9%, and by at most 19%.", "lab_check": "We found no usable measurement of the resistance of a boundary or fault in such a compound. On elemental metals' clean boundaries this method missed its lab check, as in earlier studies, since real polycrystals resisted up to several times as much. These energies haven't been compared with measurements.", "geometry": {"r²SCAN_lattice_constants_A": [4.087, 4.087, 4.087], "further_slide_as_it_relaxed_A": 0.2, "Al_atoms_beyond_the_formula's_per_nm2": -8.5}, "energy_at_the_chemical_potential_of_elemental_Al_J_m2": {"r²SCAN": 0.901, "PBEsol": 0.859, "RPBE": 0.741}, "resistance": {"r²SCAN": {"specific_resistance_fOhm_m2": 1.33, "conductance_per_fOhm_m2": 0.3247, "perfect_crystal's_ballistic_conductance_per_fOhm_m2": 0.572, "percent_of_channels_reflected": 43.3, "program's_estimate_of_the_k_sum's_error_in_the_conductance_percent": 1.2}, "PBEsol": {"specific_resistance_fOhm_m2": 1.34, "conductance_per_fOhm_m2": 0.3249, "perfect_crystal's_ballistic_conductance_per_fOhm_m2": 0.574, "percent_of_channels_reflected": 43.4, "program's_estimate_of_the_k_sum's_error_in_the_conductance_percent": 1.3}, "LAK": {"specific_resistance_fOhm_m2": 1.31, "conductance_per_fOhm_m2": 0.3261, "perfect_crystal's_ballistic_conductance_per_fOhm_m2": 0.571, "percent_of_channels_reflected": 42.9, "program's_estimate_of_the_k_sum's_error_in_the_conductance_percent": 1.2}}, "its_range_across_methods_as_percent_of_their_mean": 1.7, "resistivity_that_one_such_fault_across_a_line_every_10_nm_would_add_uOhm_cm": {"r²SCAN": 13.3, "PBEsol": 13.4, "LAK": 13.1}, "copper_by_the_same_methods": {"of": "the mean of six asymmetric high-angle grain boundaries", "specific_resistance_fOhm_m2": {"r²SCAN": 0.185, "PBEsol": 0.184, "LAK": 0.19}, "this_one's_over_that": {"r²SCAN": 7.2, "PBEsol": 7.3, "LAK": 6.9}}, "the_fault": {"about": "In r²SCAN, against the perfect crystal with as many atoms, so that the excess volume and the changes in pairs include the change of composition. An atom is disturbed if its dozen or so nearest neighbours lie, as a root mean square, over 0.29 Å from their places on either side, where one of the wrong element counts as missing.", "repeat's_area_A2": 23.6, "excess_volume_A3_per_A2": 0.25, "disturbed_atoms_per_nm2": 25.4, "thickness_of_their_layer_A": 4.4, "change_in_pairs_within_3.49_A_per_nm2": {"Al–Al": -16.9, "Al–Sc": 8.5, "Sc–Sc": 8.5}, "shortest_distances_A": {"Al–Al": {"here": 2.83, "in_the_bulk": 2.89}, "Al–Sc": {"here": 2.82, "in_the_bulk": 2.89}, "Sc–Sc": {"here": 3.08, "in_the_bulk": 4.09}}, "roomiest_hole's_distance_to_its_atoms_A": {"here": 2.06, "in_the_bulk": 2.04}}, "structure": {"repeat_in_the_plane_A": [[4.0866, 0.0, 0.0], [0.0, 5.7793, 0.0]], "lower_crystal": {"fills_the_heights_below_A": -0.722, "vectors_A": [[-4.0866, 0.0, 0.0], [0.0, -5.7793, 0.0], [0.0, 2.8896, 2.8897]], "atoms_A": [["Sc", 0.0, 2.89, -2.89], ["Al", -2.043, 1.445, -1.445], ["Al", 0.0, 2.89, 0.0], ["Al", -2.043, 4.334, -1.445]]}, "atoms_between_A": [["Al", 0.0, 2.89, 0.0], ["Sc", 0.0, 0.0, 0.0], ["Al", 2.044, 1.443, 1.452], ["Al", 2.044, 4.34, 1.452], ["Sc", 0.001, 2.895, 2.89], ["Al", 0.001, 0.004, 2.897], ["Al", 2.045, 1.441, 4.343], ["Al", 2.045, 4.333, 4.353], ["Al", 0.002, 2.892, 5.785], ["Sc", 0.002, 0.004, 5.803], ["Al", 2.046, 1.391, 7.259], ["Al", 2.046, 4.341, 7.321], ["Sc", 0.003, 2.814, 8.606], ["Al", 0.003, 5.701, 8.827], ["Al", 2.047, 1.341, 10.206], ["Sc", 2.047, 4.228, 10.428], ["Al", 0.004, 2.702, 11.712], ["Al", 0.004, 5.651, 11.774], ["Sc", 2.048, 1.259, 13.23], ["Al", 2.048, 4.15, 13.248], ["Al", 0.005, 2.709, 14.68], ["Al", 0.005, 5.601, 14.691], ["Al", 2.049, 1.258, 16.136], ["Sc", 2.049, 4.147, 16.143], ["Al", 0.006, 2.702, 17.581], ["Al", 0.006, 5.599, 17.581], ["Al", 2.05, 4.152, 19.033], ["Sc", 2.05, 1.262, 19.033]], "upper_crystal": {"fills_the_heights_above_A": 19.755, "vectors_A": [[-4.0866, 0.0, 0.0], [0.0, -5.7793, 0.0], [0.0, 2.8896, 2.8897]], "atoms_A": [["Sc", 2.05, -1.628, 16.143], ["Al", 0.007, -3.072, 17.588], ["Al", 2.05, -1.628, 19.033], ["Al", 0.007, -0.183, 17.588]]}}, "run_times": ["r²SCAN relaxation of the bulk, in our DFT code, 2 runs (1 to 4 atoms): 5 to 6 s each on 16 vCPUs (AMD EPYC).", "r²SCAN relaxation of the faulted cell, in our DFT code (52 atoms): 9 s on one H200.", "r²SCAN single points of the grains' perfect crystals, in our DFT code, 2 runs (4 atoms): 8 to 15 s each on one H200.", "r²SCAN single point of the bicrystal, in our DFT code (52 atoms): 26 s on one H100.", "PBEsol relaxation of the bulk, in our DFT code, 2 runs (1 to 4 atoms): 5 to 6 s each on 16 vCPUs (AMD EPYC).", "PBEsol single point of the bicrystal, in our DFT code (52 atoms): 25 s on one H200.", "PBEsol single points of the grains' perfect crystals, in our DFT code (4 atoms): 18 s on one H200.", "RPBE relaxation of the bulk, in our DFT code, 2 runs (1 to 4 atoms): 6 s each on 16 vCPUs (AMD EPYC).", "RPBE single point of the bicrystal, in our DFT code (52 atoms): 21 s on one H200.", "RPBE single points of the grains' perfect crystals, in our DFT code (4 atoms): 18 s on one H100.", "r²SCAN single point of elemental Al, in our DFT code (1 atoms): 7 s on one H200.", "PBEsol single point of elemental Al, in our DFT code (1 atoms): 6 s on 16 vCPUs (AMD EPYC).", "RPBE single point of elemental Al, in our DFT code (1 atoms): 6 s on 16 vCPUs (AMD EPYC).", "r²SCAN transmission in our DFT code (68 atoms): 63 s on one H200.", "PBEsol transmission in our DFT code (68 atoms): 54 s on one H100.", "LAK transmission in our DFT code (68 atoms): 84 s on one H100."]}